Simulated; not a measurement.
{"formula": "C16H16S2", "space_group": "P2_1/c", "property": "orbital make-up of the electronic states", "method": {"name": "r²SCAN+rVV10, with Löwdin's projections of the states", "program": "our DFT code", "known_error": "In our tests on 61 crystals, our DFT code and VASP agreed within 0.05 eV on a centre and 1 point on a share nine times in ten, but another choice of orbitals often changes a share by 10 to 60% of itself, and typically moves a centre by 0.1 eV, or by 0.3 for an early metal's d and 0.7 for a metal's p."}, "notes": ["Our DFT code projects the states on free atoms' orbitals, made orthogonal by Löwdin's method, and our own script averages over energy, so counts and shares are approximate.", "A shell's centre is the mean energy of the middle 80% of its filled states, over all its element's atoms, and its marks are the means around their 10% and 90% points. Its count includes its share of the bonds, so a formally empty shell has one too.", "Energies are from the valence-band top, and states are counted down to −12 eV, or −17 for C 2p and S 3p. A shell may have gaps between its marks, so its centre is a mean and needn't be a level. Weight in a distant band can pull a mark far out, and the centre too.", "The shares of the highest filled and the lowest empty state are means over any states that are degenerate with them. Those within 0.3 eV can differ, since a flatter band nearby can outweigh that state.", "The rest of the states lies in shells that aren't named, such as most elements' outer s, or in no orbital, as between the atoms.", "The remaining notes are on the crystal's structure and ground state.", "In a crystal of molecules, the gap in r²SCAN+rVV10 was typically 35 to 45% narrower than by G₀W₀ in our tests."], "values": {"filled_shells": {"C 2p": {"electrons_per_atom": 3.1, "centre_eV": null, "lower_mark_eV": null, "upper_mark_eV": -1.9}, "H 1s": {"electrons_per_atom": 0.7, "centre_eV": -6.3, "lower_mark_eV": -10.3, "upper_mark_eV": -3.8}, "S 3p": {"electrons_per_atom": 4.1, "centre_eV": -3.51, "lower_mark_eV": -8.5, "upper_mark_eV": -0.5}}, "shares_within_0.3_eV_of_the_valence_band_top_percent": {"S 3p": 58, "C 2p": 35, "H 1s": 4, "the rest": 3}, "shares_within_0.3_eV_of_the_conduction_band_bottom_percent": {"C 2p": 84, "S 3p": 6, "H 1s": 2, "the rest": 9}, "shares_of_the_highest_filled_state_percent": {"S 3p": 59, "C 2p": 36, "H 1s": 3, "the rest": 2}, "shares_of_the_lowest_empty_state_percent": {"C 2p": 82, "S 3p": 6, "H 1s": 2, "the rest": 10}}, "structure": {"cell": {"a": 4.993, "b": 8.509, "c": 15.73, "beta": 88.92}, "sites": [["C", "4e", 0.029, 0.1081, 0.3183], ["C", "4e", 0.0345, 0.5584, 0.027], ["C", "4e", 0.0459, 0.5896, 0.2655], ["C", "4e", 0.1125, 0.5329, 0.1159], ["C", "4e", 0.2644, 0.0046, 0.7849], ["C", "4e", 0.2788, 0.6505, 0.5559], ["C", "4e", 0.3326, 0.0608, 0.6358], ["C", "4e", 0.4067, 0.0803, 0.72], ["H", "4e", 0.0645, 0.1501, 0.1843], ["H", "4e", 0.1988, 0.1816, 0.3334], ["H", "4e", 0.2194, 0.6495, 0.6229], ["H", "4e", 0.2886, 0.5297, 0.5328], ["H", "4e", 0.3234, 0.0177, 0.8505], ["H", "4e", 0.4502, 0.1161, 0.5853], ["H", "4e", 0.4741, 0.7064, 0.547], ["H", "4e", 0.4216, 0.6532, 0.7659], ["S", "4e", 0.0289, 0.7439, 0.4914]], "relaxed_in": "r²SCAN+rVV10", "starting_structure": "a measured one from the Crystallography Open Database"}, "ground_state": {"method": "r²SCAN+rVV10", "program": "our DFT code", "energy_above_hull_meV_per_atom": 150, "magnetic_order": "none"}, "notes_on_the_results": {"notes": ["Part of C 2p lies far down, among the s bands, which pull its lower mark down to −11.7 eV, and can pull its centre too, which comes out at −5.83 eV, so neither is given as a value.", "The remaining notes are on the crystal's structure and ground state.", "Its volume ends 6% smaller than in the measured structure from which it began. The calculation leaves out thermal and zero-point expansion."]}, "run_times": {"this_property": ["Our DFT code, r²SCAN+rVV10 single point with density of states (68 atoms, 45 k-points, 308-point k-mesh for the density of states): 82 s on 16 vCPUs (AMD EPYC)."]}}